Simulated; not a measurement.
{"formula": "Ba2GeO4", "space_group": "Pnma", "property": "dielectric response", "method": {"name": "r²SCAN perturbation theory, at 0 K", "program": "dft", "known_error": "In our tests against measurements, in r²SCAN, electronic permittivities of main-group and closed-shell compounds were typically 4% too high (65 crystals), and static ones under 20 were 4% off (85, mostly measured at room temperature)."}, "notes": ["The indices and the reflectance, at normal incidence, hold well below the gap and above the vibrations, and the polarisability is by Clausius and Mossotti's relation. A single permittivity is a mean over directions, and the single index and the reflectance follow from the mean electronic permittivity. The principal indices are listed lowest first, and the birefringence is their spread.", "Tensors have x along a and y in the plane of a and b, and a Born tensor is that of the atom at its site's listed position, with a row for each direction of the field. An element's sites are numbered in the structure's order.", "The listed frequencies are harmonic, at Γ and transverse, with each degenerate set given once. Stability away from Γ wasn't calculated.", "The remaining notes are on the crystal's structure and ground state.", "The gap in r²SCAN is typically 20 to 30% too narrow, by our tests."], "caution": "Some of these results are doubtful; see the notes after them.", "structure": {"cell": {"a": 12.64, "b": 7.823, "c": 5.587}, "sites": [["Ba", "4a", 0, 0, 0], ["Ba", "4c", 0.2154, 0.25, 0.4849], ["Ge", "4c", 0.3997, 0.25, 0.9343], ["O", "4c", 0.0299, 0.25, 0.6899], ["O", "4c", 0.4065, 0.25, 0.2483], ["O", "8d", 0.1647, 0.5687, 0.311]], "relaxed_in": "r²SCAN", "starting_structure": "a calculated one from the Materials Project"}, "values": {"static_permittivity": 10.7, "electronic_permittivity": 3.06, "ionic_permittivity": 7.64, "refractive_index": 1.75, "principal_refractive_indices": [1.74, 1.748, 1.757], "birefringence": 0.017, "reflectance_below_the_gap": 0.074, "electronic_polarisability_Å3_per_formula_unit": 13.4, "static_permittivity_tensor": [[11.8, 0, 0], [0, 10.8, 0], [0, 0, 9.45]], "electronic_permittivity_tensor": [[3.03, 0, 0], [0, 3.06, 0], [0, 0, 3.09]], "born_charges_e": [{"site": "Ba1", "mean": 2.65, "tensor": [[2.22, -0.54, 0.17], [-0.57, 2.82, -0.41], [0.04, -0.19, 2.91]]}, {"site": "Ba2", "mean": 2.63, "tensor": [[3.01, 0, 0], [0, 2.67, 0], [-0.09, 0, 2.2]]}, {"site": "Ge", "mean": 2.9, "tensor": [[2.7, 0, 0.07], [0, 2.75, 0], [-0.02, 0, 3.25]]}, {"site": "O1", "mean": -2.13, "tensor": [[-2.56, 0, -0.08], [0, -1.84, 0], [-0.04, 0, -1.98]]}, {"site": "O2", "mean": -2.06, "tensor": [[-1.7, 0, -0.09], [0, -1.68, 0], [-0.13, 0, -2.8]]}, {"site": "O3", "mean": -2.0, "tensor": [[-1.84, 0.29, 0.13], [0.22, -2.36, -0.07], [0.05, -0.03, -1.79]]}], "infrared_active_frequencies_cm-1": [57, 58, 67, 75, 80, 86, 88, 89, 94, 131, 134, 145, 159, 160, 181, 187, 190, 192, 197, 221, 304, 318, 337, 338, 357, 362, 370, 385, 645, 657, 685, 695, 706, 716, 717], "permittivity_that_each_adds": [0.02, 0.24, 0.02, 0.0, 0.04, 0.93, 0.15, 0.56, 0.03, 0.2, 0.1, 1.22, 0.97, 1.15, 0.02, 0.1, 0.04, 0.0, 0.15, 0.01, 0.0, 0.0, 0.12, 0.48, 0.16, 0.34, 0.09, 0.03, 0.13, 0.15, 0.11, 0.01, 0.03, 0.02, 0.0], "other_optical_frequencies_cm-1": [16, 53, 60, 71, 77, 82, 91, 92, 98, 113, 142, 144, 146, 151, 155, 159, 175, 180, 180, 193, 199, 218, 219, 224, 225, 304, 308, 308, 311, 320, 340, 376, 395, 403, 420, 423, 425, 642, 648, 661, 666, 672, 703, 711, 721, 722], "highest_polar_longitudinal_frequency_cm-1": 757}, "measured": ["Measured: refractive index 1.87 (orthorhombic, at 589 nm, greatest principal value)."], "ground_state": {"method": "r²SCAN", "program": "dft", "energy_above_hull_meV_per_atom": 72, "magnetic_order": "none"}, "notes_on_the_results": {"notes": ["Of the 7.64 that the ions add to the mean permittivity, 1.22 comes from the vibration at 145 cm⁻¹ (kinetic energy 40% Ba, 37% O and 23% Ge), 1.15 from that at 160 cm⁻¹ (42% O, 31% Ge and 27% Ba) and 0.97 from that at 159 cm⁻¹ (57% Ba, 22% Ge and 21% O). The lowest vibration that adds 0.1 or more is at 58 cm⁻¹ (67% Ba, 19% Ge and 14% O), and adds 0.24. The polar vibrations' mean frequency, weighted by what each adds and taken over inverse squares, is 126 cm⁻¹.", "The lowest optical vibration's kinetic energy is 93% Ba, and the highest one's 99% O.", "The lowest frequency is too near zero to tell whether the crystal would distort, since for such a vibration a real one under 20 cm⁻¹ can't be told from an imaginary one.", "The structure's symmetry forbids piezoelectricity.", "The remaining notes are on the crystal's structure and ground state.", "The crystal lies 72 meV per atom above another structure of this formula, one from the Materials Project in space group P2_1/c."]}, "run_times": {"this_property": ["r²SCAN DFPT Γ-point phonons, permittivity and Born charges with their ground state (28 atoms, 16 k-points, further k-points of its own for the field's response): 69 s on 16 vCPUs (AMD EPYC)."]}}